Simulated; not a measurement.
{"formula": "Ba3O2(PO4)", "space_group": "Cm", "property": "a calculation that gave no result", "of": {"calculation": "a fit to the energies of spin orders", "settings": {"transition": "Néel"}}, "method": {"name": "a fit to the energies of spin orders, for the crystal as relaxed in r²SCAN", "program": "The DFT code for the ground state"}, "notes": ["The remaining notes are on the crystal's structure and ground state.", "Where the moments lie on non-metals, the gap in r²SCAN can be far narrower than a hybrid functional's.", "r²SCAN can choose the wrong magnetic order, or give one to a crystal that really has none."], "caution": "Some of these results are doubtful; see the notes after them.", "structure": {"cell": {"a": 13.269, "b": 10.46, "c": 5.514, "beta": 90.54}, "sites": [["Ba", "2a", 0, 0, 0], ["Ba", "2a", 0.2146, 0, 0.5056], ["Ba", "4b", 0.0029, 0.3059, 0.4736], ["Ba", "4b", 0.2311, 0.3041, 0.9773], ["P", "2a", 0.4147, 0, 0.9303], ["P", "2a", 0.8108, 0, 0.4425], ["O", "2a", 0.4065, 0, 0.2103], ["O", "2a", 0.5258, 0, 0.8457], ["O", "2a", 0.7006, 0, 0.3462], ["O", "2a", 0.8149, 0, 0.7223], ["O", "4b", 0.1048, 0.1637, 0.757], ["O", "4b", 0.1172, 0.1618, 0.2162], ["O", "4b", 0.3616, 0.1206, 0.8239], ["O", "4b", 0.3652, 0.3789, 0.3453]], "relaxed_in": "r²SCAN", "starting_structure": "a calculated one from the Alexandria database"}, "ground_state": {"method": "r²SCAN", "program": "dft", "energy_above_hull_meV_per_atom": 115, "magnetic_order": "antiferromagnetic"}, "notes_on_the_results": {"notes": ["Those differ slightly, which adds to the error of any difference between the runs, and can by itself fail a check.", "The calculation in r²SCAN gave no ordering temperature. The couplings were to be fitted to the energies of collinear orders. 14 runs were made, in cells of up to 80 atoms, of which 10 are left out, for moments that changed their sizes or directions. The k-meshes have 8 to 12 points. That leaves too few to fix the couplings, so there are no values. Spins that turn over or change size with their order don't follow a Heisenberg model.", "The remaining notes are on the crystal's structure and ground state.", "The crystal's relaxation began in space group Cmc2_1 with 20 atoms in the primitive cell, and didn't keep that symmetry.", "Against the structure on which the magnetic orders were first compared, the lowest one's relaxation strains the crystal by up to 1.1% and shifts atoms by up to 0.12 Å."]}, "run_times": {"this_calculation": ["r²SCAN single point, 4 runs (spin-polarised): from 20 s (40 atoms, 12 k-points) to 35 s (80 atoms, 8 k-points) on 16 vCPUs (AMD EPYC), summing to 1.7 min.", "r²SCAN single point, 10 runs (spin-polarised): from 85 s (40 atoms, 12 k-points) to 6.2 min (80 atoms, 8 k-points) on 16 vCPUs (AMD EPYC), summing to 24 min.", "Together these used 6.7 vCPU-hours."]}}